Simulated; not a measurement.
{"material": "amorphous Ge₃₇Te₃₀S₁₉Se₁₄", "family": "selector and phase-change alloys", "design": {"base": "Ge", "second": "S", "second_percent": 19, "third": "Se", "third_percent": 14, "fourth": "Te", "fourth_percent": 30}, "nominal_atomic_percent": {"Ge": 37.0, "S": 19.0, "Se": 14.0, "Te": 30.0}, "method": "One cell of this glass, which learned potentials quenched from the melt and DFT then relaxed. One cell's values scatter about the glass's. The melts were cooled under a load, which was chosen to bring six trial glasses near their measured densities. So fast a quench leaves more disorder than a real glass has, and the composition may really crystallise or unmix. VASP then calculated the cells in r²SCAN+rVV10 at one k-point, without spin. A cell counts as relaxed if no force is over 0.15 eV/Å. A learned potential proposes how the ions follow a strain or a field, and directions in which it slides are pinned. That can leave one cell's modulus a fifth too high. The moduli are Voigt's averages, an upper bound. Neighbours are counted within 0.4 Å of the sum of their covalent radii but not across four-membered rings, and their means are over the atoms. The mean bond length averages each kind of bond's median. The formation energy is from the elements' crystals and molecules, whose runs had their own cutoff and k-meshes, with no correction. The electrons' responses are plain r²SCAN's. The spectrum is of independent electrons on a finer mesh, with the empty bands raised by HSE06's shift. Tauc's line is fitted where α is 100,000 to 400,000 per cm. The index is at 1550 nm, from that spectrum alone. The index leaves out the defects' absorption, below the Tauc gap or under 0.25 eV in r²SCAN. A nearly gapless cell's index can be a fifth from the others'.", "check_against_measurements": {"summary": "Against measurements on chalcogenide films and glasses, this method's mean error, and its root-mean-square error in a change, were: density 3% low and 4% (32 cases, and 1 with no value); Young's modulus 14% low and 20% (32 cases); index 7% high and 11% (18 cases); dielectric constant κ 4% high and 24% (8 cases, and 2 with no value); Tauc gap 22% low and 29% (27 cases). Over amorphous materials of all sorts, they were 1% high and 2% for 50 bond lengths, and 1% high and 13% for 53 coordination numbers. Between like materials the Tauc gap did no better than predicting no change. There were too few cases to judge dielectric constant κ. No formation energy or thermal conductivity was compared.", "properties": {"density": {"bar": "met", "least_change_taken_as_resolved": "10%"}, "Young's modulus": {"bar": "missed, with an error in a change of 20%, against a bar of 13% and 44% for predicting no change", "least_change_taken_as_resolved": "22%"}, "refractive index": {"bar": "missed, with an error in a change of 11%, against a bar of 3.5% and 22% for predicting no change", "least_change_taken_as_resolved": "13%"}, "mean bond length": {"bar": "missed, with an error in a change of 2.7% among films, against a bar of 2% and 22% for predicting no change", "least_change_taken_as_resolved": "4%"}, "mean coordination number": {"bar": "missed, with an error in a change of 13% (15% among films), against a bar of 10% and 69% for predicting no change", "least_change_taken_as_resolved": "17%"}}, "failed": {"Tauc gap, between like materials": "an error in a change of 29%, against a bar of 9% and 24% for predicting no change"}}, "atoms_in_the_cell": {"Ge": 37, "S": 19, "Se": 14, "Te": 30}, "density_g_per_cm3": 4.514, "youngs_modulus_gpa": 22.87, "mean_coordination": 2.68, "mean_bond_length_angstrom": 2.469, "formation_energy_ev_per_atom": -0.099, "static_dielectric_constant": 15.08, "refractive_index": 3.236, "tauc_gap_ev": 0.817, "bulk_modulus_gpa": 14.095, "shear_modulus_gpa": 9.3, "electronic_dielectric_constant": 9.186, "hse06_gap_between_levels_at_gamma_ev": 0.894, "failures": [], "structure_from_the_learned_potential": {"cubic_cell_side_angstrom": 14.374, "positions_angstrom": {"Ge": [[4.283, 4.819, 12.767], [6.127, 10.571, 13.97], [1.017, 4.588, 8.238], [12.209, 4.659, 10.981], [8.491, 12.104, 12.353], [6.787, 2.058, 6.724], [5.985, 2.211, 14.214], [5.064, 9.546, 5.6], [3.21, 0.551, 0.673], [9.044, 3.612, 2.042], [6.24, 9.163, 1.707], [14.148, 7.66, 7.495], [11.916, 11.01, 6.025], [7.09, 3.492, 10.901], [11.369, 8.491, 11.123], [7.88, 6.268, 7.214], [3.352, 8.138, 14.112], [10.651, 5.487, 13.659], [13.18, 11.78, 10.614], [1.832, 7.531, 6.016], [13.863, 10.839, 3.161], [8.497, 8.736, 4.844], [0.206, 0.007, 2.047], [11.708, 2.276, 4.389], [0.768, 8.31, 2.195], [12.011, 2.493, 0.705], [12.896, 0.976, 11.555], [8.967, 4.184, 4.512], [4.889, 0.685, 3.08], [0.329, 0.814, 5.41], [10.782, 11.949, 13.595], [0.579, 2.147, 8.692], [9.435, 8.833, 12.861], [8.123, 5.748, 10.883], [13.641, 3.822, 3.758], [1.283, 3.41, 11.659], [5.091, 13.865, 5.421]], "S": [[4.326, 1.096, 13.206], [4.242, 13.297, 1.738], [13.469, 5.509, 7.483], [14.099, 2.269, 1.958], [12.55, 0.291, 5.094], [14.043, 11.207, 5.349], [1.559, 10.401, 2.419], [2.344, 4.001, 13.493], [5.599, 4.409, 0.122], [3.355, 2.167, 2.172], [10.533, 3.686, 12.392], [4.881, 3.945, 10.772], [1.011, 5.241, 10.449], [10.15, 2.825, 5.912], [2.076, 1.814, 10.366], [0.751, 2.962, 5.303], [13.81, 2.698, 12.722], [1.22, 14.142, 0.079], [4.199, 7.008, 12.347]], "Se": [[12.864, 8.748, 2.66], [0.118, 13.697, 11.098], [12.354, 6.886, 12.779], [10.392, 1.507, 2.468], [7.693, 1.964, 12.604], [6.933, 1.405, 1.831], [4.457, 7.61, 1.762], [2.724, 9.723, 6.059], [7.367, 9.866, 11.962], [1.077, 7.545, 14.325], [1.09, 0.126, 7.535], [7.013, 12.743, 14.171], [6.686, 3.929, 5.207], [1.592, 13.855, 3.906]], "Te": [[8.333, 7.704, 2.315], [11.506, 13.189, 7.467], [12.319, 2.104, 9.252], [4.379, 1.415, 7.194], [12.568, 12.747, 1.948], [4.476, 10.651, 9.419], [7.694, 13.32, 10.154], [10.741, 11.892, 9.737], [5.929, 10.959, 3.565], [1.696, 6.417, 3.696], [0.79, 8.351, 9.832], [10.128, 10.958, 4.192], [3.626, 10.584, 13.282], [3.195, 5.624, 7.192], [8.209, 6.54, 13.421], [10.962, 0.202, 13.128], [8.334, 2.742, 8.756], [11.428, 5.186, 1.718], [6.026, 11.345, 7.25], [7.755, 14.37, 5.542], [5.805, 7.079, 5.431], [0.681, 10.965, 9.028], [10.3, 6.079, 9.545], [10.071, 6.465, 5.332], [6.321, 7.2, 9.637], [12.876, 10.482, 12.815], [5.019, 13.044, 10.672], [11.792, 8.81, 7.415], [9.773, 9.922, 0.879], [8.223, 8.764, 8.375]]}}, "structure_relaxed_by_dft": {"cubic_cell_side_angstrom": 14.467, "positions_angstrom": {"Ge": [[4.324, 4.846, 12.813], [6.246, 10.612, 14.112], [1.082, 4.572, 8.28], [12.385, 4.623, 10.907], [8.661, 12.113, 12.468], [6.81, 2.1, 6.791], [6.055, 2.289, 14.329], [5.051, 9.64, 5.698], [3.256, 0.699, 0.714], [9.03, 3.521, 1.983], [6.231, 9.251, 1.744], [14.232, 7.642, 7.559], [11.988, 11.092, 6.044], [7.17, 3.468, 10.984], [11.5, 8.432, 11.095], [7.984, 6.34, 7.252], [3.41, 8.162, 14.209], [10.817, 5.395, 13.615], [13.189, 11.771, 10.731], [1.784, 7.574, 6.039], [13.972, 11.036, 3.15], [8.569, 8.944, 4.871], [0.217, 0.172, 2.037], [11.714, 2.226, 4.428], [0.803, 8.472, 2.199], [12.06, 2.465, 0.715], [13.002, 0.966, 11.613], [8.975, 4.193, 4.459], [4.822, 0.998, 3.208], [0.243, 0.813, 5.442], [11.009, 12.05, 13.897], [0.634, 2.139, 8.726], [9.554, 8.76, 12.888], [8.25, 5.684, 10.873], [13.567, 3.843, 3.839], [1.322, 3.377, 11.714], [4.847, 14.14, 5.492]], "S": [[4.438, 1.119, 13.327], [4.263, 13.605, 1.898], [13.582, 5.47, 7.594], [14.149, 2.426, 1.97], [12.55, 0.252, 5.195], [14.093, 11.441, 5.348], [1.596, 10.566, 2.457], [2.396, 3.975, 13.543], [5.636, 4.494, 0.098], [3.327, 2.409, 2.115], [10.689, 3.631, 12.275], [4.957, 3.932, 10.839], [1.252, 5.223, 10.482], [10.157, 2.874, 5.907], [2.055, 1.72, 10.443], [0.612, 2.982, 5.369], [13.921, 2.705, 12.769], [1.262, 14.396, 0.081], [4.211, 7.045, 12.4]], "Se": [[12.988, 8.923, 2.685], [0.059, 13.703, 11.151], [12.491, 6.86, 12.805], [10.415, 1.473, 2.488], [7.822, 2.055, 12.784], [6.965, 1.521, 1.908], [4.521, 7.615, 1.765], [2.704, 9.752, 6.161], [7.463, 9.856, 12.113], [1.111, 7.626, 14.439], [1.121, 0.132, 7.535], [7.164, 12.751, 14.336], [6.707, 3.968, 5.254], [1.606, 14.086, 3.903]], "Te": [[8.332, 7.792, 2.387], [11.553, 13.194, 7.606], [12.453, 2.09, 9.287], [4.374, 1.613, 7.331], [12.65, 12.974, 1.935], [4.584, 10.576, 9.678], [7.656, 13.391, 10.337], [10.751, 11.83, 9.835], [5.903, 11.037, 3.615], [1.642, 6.519, 3.682], [0.7, 8.359, 9.928], [10.234, 11.122, 4.154], [3.727, 10.62, 13.428], [3.2, 5.634, 7.122], [8.38, 6.438, 13.434], [10.986, 0.16, 13.027], [8.399, 2.681, 8.819], [11.543, 5.104, 1.617], [5.849, 11.481, 7.371], [7.578, 14.446, 5.557], [5.853, 7.186, 5.488], [0.573, 10.956, 9.109], [10.463, 6.081, 9.543], [10.076, 6.525, 5.234], [6.458, 7.245, 9.716], [12.967, 10.466, 12.946], [4.984, 13.078, 10.782], [11.875, 8.782, 7.307], [9.897, 9.676, 0.88], [8.357, 8.796, 8.471]]}}, "run_times": ["melt and quench on a learned NEP in LAMMPS, and an anneal on PET-MAD-S 1.6, 6 runs (100 atoms): 818 to 1,587 s each on 4 vCPUs (AMD EPYC, Intel Xeon).", "r²SCAN+rVV10 relaxation in VASP, 6 runs (100 atoms): 621 to 2,519 s each on 16 vCPUs (AMD EPYC, Intel Xeon).", "r²SCAN response to a field in VASP, 4 runs (100 atoms): 3,131 to 3,738 s each on 16 vCPUs (AMD EPYC).", "r²SCAN+rVV10 force constants in VASP, 4 runs (100 atoms): 487 to 947 s each on 16 vCPUs (AMD EPYC, Intel Xeon).", "r²SCAN+rVV10 elastic constants in VASP, 6 runs (100 atoms): 901 to 1,312 s each on 16 vCPUs (AMD EPYC).", "HSE06 levels in VASP, 4 runs (100 atoms): 191 to 265 s each on 16 vCPUs (AMD EPYC, Intel Xeon).", "r²SCAN optical spectrum in VASP, 4 runs (100 atoms): 448 to 1,110 s each on 16 vCPUs (AMD EPYC, Intel Xeon)."]}